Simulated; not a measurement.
{"formula": "V4GeC2S", "space_group": "P-6m2", "property": "relaxed structure and formation energy", "method": {"name": "r²SCAN", "program": "dft", "known_error": "On alloys and other crystals with few anions or none in our tests, it missed measured formation enthalpies by 0.05 eV per atom and volumes by 1.5% on average. Its competing phases and elements may have used any of our builds. Put on one zero, their energies agreed within 0.13 meV per atom in nine of ten, but about one magnetic run in fifty ended in another state."}, "notes": ["A learned potential took the relaxation's first steps, and DFT finished it. No distortion of lower symmetry was looked for, except any that an order of spins or orbitals brings, so the crystal may be unstable against one.", "The hull is built from a list of measured and predicted phases of these elements, in the same method. Most of those were relaxed by a learned potential and then loosely by DFT, which in a few left the potential's cell as it was.", "In our tests the cohesive energies of 22 transition metals missed by 0.4 eV per atom on average, and a compound carries its elements' errors in proportion.", "The states at the Fermi level are averaged over about 0.1 eV.", "A label such as V1 counts that element's sites, in the structure's order.", "Our list of phases has no other structure of this formula, so none was compared."], "values": {"formation_energy_eV_per_atom": -0.689, "energy_above_hull_meV_per_atom": 70, "cohesive_energy_eV_per_atom": 5.78, "band_gap_eV": 0.0, "states_at_fermi_level_per_eV_per_atom": 0.67, "unenhanced_sommerfeld_coefficient_mJ_per_K2_per_mol_of_atoms": 1.57, "density_g_per_cm3": 6.02, "volume_Å3_per_atom": 11.47, "magnetic_order": "none", "dimensions_of_bonding": 3, "is_polar": false, "nearest_neighbours_Å": {"V–C": 2.03, "V–S": 2.41, "V–Ge": 2.63}, "neighbours": {"V1": "3 C at 2.07 Å, 3 S at 2.41 Å and 10 V (3 at 2.72, 6 at 3.06 and 1 at 3.28 Å) [VC₃S₃ octahedron, angles 79 to 96°]", "V2": "3 C at 2.03 Å, 3 Ge at 2.63 Å and 9 V (3 at 2.72 and 6 at 3.06 Å)", "Ge": "6 V at 2.63 Å and 6 Ge at 3.06 Å", "C": "6 V (3 at 2.03 and 3 at 2.07 Å)", "S": "6 V at 2.41 Å"}, "lowest_mixture_of_other_formulas": [{"formula": "V2GeC", "space_group": "P6_3/mmc", "share_of_atoms": 0.375, "formation_energy_eV_per_atom": -0.536, "structure_is_from": "the Materials Project"}, {"formula": "V6C5", "space_group": "P3_112", "share_of_atoms": 0.344, "formation_energy_eV_per_atom": -0.662, "structure_is_from": "the Materials Project"}, {"formula": "VS", "space_group": "P6_3/mmc", "share_of_atoms": 0.25, "formation_energy_eV_per_atom": -1.319, "structure_is_from": "the Materials Project"}, {"formula": "Ge", "share_of_atoms": 0.031}], "energy_above_that_mixture_meV_per_atom": 70}, "structure": {"cell": {"a": 3.061, "c": 11.308}, "sites": [["V", "2g", 0, 0, 0.3551], ["V", "2h", "1/3", "2/3", 0.1719], ["Ge", "1a", 0, 0, 0], ["C", "2i", "2/3", "1/3", 0.2604], ["S", "1d", "1/3", "2/3", 0.5]], "relaxed_in": "r²SCAN", "before_relaxation": {"source": "a calculated one from the Open Quantum Materials Database", "space_group": "P-6m2", "cell": {"a": 3.048, "c": 11.49}, "sites": [["V", "2g", 0, 0, 0.3552], ["V", "2h", "1/3", "2/3", 0.1727], ["Ge", "1a", 0, 0, 0], ["C", "2i", "2/3", "1/3", 0.2611], ["S", "1d", "1/3", "2/3", 0.5]]}}, "notes_on_the_results": {"notes": ["Through its 3 C and 3 S, V1 shares a face with 1 V, edges with 9 V, and corners with 9 V (V–C/S–V 137 to 178°). Through its 3 C, V2 shares edges with 3 V, and corners with 9 V (V–C–V 98 to 178°). That count leaves out Ge.", "The formation energy is relative to bcc V, diamond Ge, graphite and orthorhombic S₈.", "No lower state came from starting with parallel or opposed spins."]}, "run_times": {"relaxation_and_ground_state": ["The learned potential PET-OMat, first guess at the structure, which DFT may not use (8 atoms): 9 s on 4 vCPUs (AMD EPYC).", "r²SCAN single point, 10 runs (8 atoms): from 9 s (128 k-points, spin-polarised) to 26 s (676 k-points, spin-polarised, light settings) on 4 vCPUs, summing to 2.8 min.", "r²SCAN single point, 2 runs (16 atoms, 392 k-points, spin-polarised, light settings): 20 to 22 s each on 16 vCPUs (AMD EPYC).", "r²SCAN relaxation (8 atoms, 576 k-points, 5 steps): 18 s on 4 vCPUs (AMD EPYC).", "r²SCAN single point with band energies (8 atoms, 676 k-points, bands at 204 k-points): 27 s on 4 vCPUs (Intel Xeon).", "Together these used 26 vCPU-minutes."]}}